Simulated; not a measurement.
{"formula": "La2NiSi", "space_group": "R3m", "property": "orbital make-up of the electronic states", "method": {"name": "r²SCAN, with Löwdin's projections of the states", "program": "our DFT code", "known_error": "In our tests on 61 crystals, our DFT code and VASP agreed within 0.05 eV on a centre and 1 point on a share nine times in ten, but another choice of orbitals often changes a share by 10 to 60% of itself, and typically moves a centre by 0.1 eV, or by 0.3 for an early metal's d and 0.7 for a metal's p."}, "notes": ["Our DFT code projects the states on free atoms' orbitals, made orthogonal by Löwdin's method, and our own script averages over energy, so counts and shares are approximate.", "A shell's centre is the mean energy of the middle 80% of its filled states, over all its element's atoms, and its marks are the means around their 10% and 90% points. Its count includes its share of the bonds, so a formally empty shell has one too.", "Energies are from the Fermi level, and states are counted down to −12 eV, or −17 for La 5d and Si 3p. A shell may have gaps between its marks, so its centre is a mean and needn't be a level. Weight in a distant band can pull a mark far out, and the centre too.", "Densities of states are of both spins, and are converged to about 5%, except beside narrow peaks and in dips. Those at the Fermi level are averaged over about 0.1 eV, so beside a steep edge they take in its tail.", "The rest of the states lies in shells that aren't named, such as most elements' outer s, or in no orbital, as between the atoms. Most metals' empty p shells aren't projected on, so their neighbours' counts and shares take in part of that weight.", "The d shell of La is wide enough to take in part of the neighbours' states, so its weight in the filled states and at the Fermi level can be too high.", "The f shell of La is empty in the free atom, so its count is mixed in from other states, and its weight in the filled states and at the Fermi level depends much on the projection.", "The remaining notes are on the crystal's structure and ground state.", "r²SCAN can give a metal moments that are too large, or that the real one lacks, and can choose the wrong order."], "caution": "The crystal's structure or ground state is in some doubt; see the notes after the results.", "values": {"filled_shells": {"La 5d": {"electrons_per_atom": 2.1, "centre_eV": -1.76, "lower_mark_eV": -5.4, "upper_mark_eV": -0.3}, "La 4f": {"electrons_per_atom": 0.2, "centre_eV": -1.43, "lower_mark_eV": -3.9, "upper_mark_eV": -0.2}, "Ni 3d": {"electrons_per_atom": 8.8, "centre_eV": -2.12, "lower_mark_eV": -3.1, "upper_mark_eV": -1.1}, "Si 3p": {"electrons_per_atom": 3.0, "centre_eV": -2.49, "lower_mark_eV": -4.2, "upper_mark_eV": -0.5}}, "states_at_the_fermi_level_per_eV_per_atom": 0.34, "mean_states_per_eV_per_atom_in_ranges_from_the_fermi_level": {"−1.5 to 0 eV": 0.93, "−0.3 to 0 eV": 0.9, "0 to 0.3 eV": 0.91, "0 to 1.5 eV": 1.0}, "shares_at_the_fermi_level_percent": {"La 5d": 53, "Si 3p": 15, "Ni 3d": 13, "La 4f": 5, "the rest": 14}, "states_at_the_fermi_level_per_eV_per_atom_of_its_element": {"La 5d": 0.36, "La 4f": 0.036, "Ni 3d": 0.17, "Si 3p": 0.2}}, "structure": {"cell": {"a": 4.146, "c": 22.766}, "sites": [["La", "3a", 0, 0, 0], ["La", "3a", 0, 0, 0.1668], ["Ni", "3a", 0, 0, 0.4127], ["Si", "3a", 0, 0, 0.7533]], "relaxed_in": "r²SCAN", "starting_structure": "a calculated one from the Alexandria database"}, "ground_state": {"method": "r²SCAN", "program": "our DFT code", "energy_above_hull_meV_per_atom": 28, "magnetic_order": "ferrimagnetic", "kind_of_order_is_decided_in_this_method": false}, "notes_on_the_results": {"notes": ["Within 1.5 eV of the Fermi level the density of states, per eV and atom and averaged over about 0.1 eV, is highest (1.60) at +0.65 eV. It stays above half of that from +0.12 to +0.83 eV. Within 1.5 eV of the Fermi level it is lowest (0.34) at +0.05 eV.", "The remaining notes are on the crystal's structure and ground state.", "The crystal's relaxation moved far from the starting structure.", "The magnetic order is undecided, since a rougher run with opposed spins, which are slight within the atomic spheres, ended near or below parallel spins and wasn't followed up."]}, "run_times": {"this_property": ["Our DFT code, r²SCAN single point with density of states (4 atoms, 2,048 k-points, 22×22×22 k-mesh for the density of states, spin-polarised): 5.9 min on 16 vCPUs (Intel Xeon)."]}}